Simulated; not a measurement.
{"formula": "Eu6In2NH", "space_group": "Fm-3m", "property": "relaxed structure and formation energy", "method": {"name": "r²SCAN+rVV10", "program": "dft"}, "notes": ["A learned potential took the relaxation's first steps, and DFT finished it. No distortion of lower symmetry was looked for, except any that an order of spins or orbitals brings, so the crystal may be unstable against one.", "The hull is built from a list of measured and predicted phases of these elements, in the same method. Most of those were relaxed by a learned potential and then loosely by DFT, which in a few left the potential's cell as it was.", "Our list of phases has no other structure of this formula, so none was compared.", "r²SCAN can make the volume of a compound of divalent Eu 5% too small. It also binds trivalent Eu too weakly, by about 0.6 eV for each Eu atom beyond its usual error, in our test against measurement."], "caution": "Some of these results are doubtful; see the notes after them.", "values": {"formation_energy_eV_per_atom": -0.728, "energy_above_hull_meV_per_atom": 0, "cohesive_energy_eV_per_atom": 3.41, "band_gap_eV": 0.0, "states_at_fermi_level_per_eV_per_atom": 1.16, "unenhanced_sommerfeld_coefficient_mJ_per_K2_per_mol_of_atoms": 2.73, "density_g_per_cm3": 7.39, "volume_Å3_per_atom": 25.99, "magnetic_order": "antiferromagnetic", "kind_of_order_is_decided_in_this_method": false, "net_moment_μB_per_formula_unit": 0.0, "dimensions_of_bonding": 3, "is_polar": false, "nearest_neighbours_Å": {"Eu–N": 2.45, "Eu–H": 2.61, "Eu–In": 3.58}, "neighbours": {"Eu": "1 N at 2.45 Å, 1 H at 2.61 Å, 8 Eu (4 at 3.47 and 4 at 3.70 Å) and 4 In at 3.58 Å", "In": "12 Eu at 3.58 Å [cuboctahedron]", "N": "6 Eu at 2.45 Å [NEu₆ octahedron]", "H": "6 Eu at 2.61 Å [HEu₆ octahedron]"}, "lowest_mixture_of_other_formulas": [{"formula": "Eu6In2N", "space_group": "Fm-3m", "share_of_atoms": 0.675, "formation_energy_eV_per_atom": -0.675, "structure_is_by_analogy": true}, {"formula": "Eu4In2N", "space_group": "I4_1/amd", "share_of_atoms": 0.175, "formation_energy_eV_per_atom": -0.805, "structure_is_by_analogy": true}, {"formula": "EuH2", "space_group": "Pnma", "share_of_atoms": 0.15, "formation_energy_eV_per_atom": -0.713, "structure_is_from": "the Materials Project"}], "energy_above_that_mixture_meV_per_atom": -25}, "structure": {"cell": {"a": 10.131}, "sites": [["Eu", "24e", 0.242, 0, 0], ["In", "8c", 0.25, 0.25, 0.25], ["N", "4a", 0, 0, 0], ["H", "4b", 0.5, 0.5, 0.5]], "relaxed_in": "r²SCAN+rVV10", "before_relaxation": {"source": "a guess, made by putting other elements into another crystal's structure, and relaxing or resizing it with learned potentials", "space_group": "Fm-3m", "cell": {"a": 10.151}, "sites": [["Eu", "24e", 0.2434, 0, 0], ["In", "8c", 0.25, 0.25, 0.25], ["N", "4a", 0, 0, 0], ["H", "4b", 0.5, 0.5, 0.5]]}}, "notes_on_the_results": {"notes": ["The states at the Fermi level are averaged over about 0.1 eV. Its bands overlap so little that this average may be what gives it most of them, so they and the Sommerfeld coefficient are only rough.", "The formation energy is relative to distorted bcc Eu (antiferromagnetic in r²SCAN+rVV10), fcc In, N₂ molecules and H₂ molecules.", "The relaxed crystal is itself among the listed phases, one built by analogy with a form of Ca₆In₂NH.", "The magnetic order is undecided, since the lowest states are too close to rank with confidence.", "In its magnetic order, a distortion strains the crystal by up to 1.7% and shifts atoms by up to 0.02 Å, which is averaged out in the structure that is given. Before that averaging, 2/3 of Eu has 1 N at 2.44 Å and 1/3 has 1 N at 2.48 Å.", "It has no gap, as the valence and conduction bands overlap, by at least 0.18 eV. r²SCAN puts europium's filled 4f states too high, which often closes a gap. In that functional the crystal's electrons nearly fill whole bands, so the real one may well be a semiconductor.", "r²SCAN+rVV10 can choose the wrong magnetic order in a metal."], "on_the_method": {"known_error": "On compounds with a large volume per atom in our tests, it missed measured formation enthalpies by 0.06 eV per atom and volumes by 1.7% on average. Its competing phases and elements may have used any of our builds. Put on one zero, their energies agreed within 0.13 meV per atom in nine of ten, but about one magnetic run in fifty ended in another state."}}, "run_times": {"relaxation_and_ground_state": ["The learned potential PET-OMat, first guess at the structure, which DFT may not use (10 atoms): 11 s on 4 vCPUs (AMD EPYC).", "r²SCAN+rVV10 single point, 7 runs (10 atoms, spin-polarised): from 14 s (5×5×5 k-mesh, light settings) to 29 s (7×7×7 k-mesh) on 4 vCPUs (Intel Xeon), summing to 2.4 min.", "r²SCAN+rVV10 single point, 14 runs (spin-polarised): from 10 s (10 atoms, 5×5×5 k-mesh, light settings) to 2.0 min (20 atoms, 216 k-points) on 16 vCPUs, summing to 5.8 min.", "r²SCAN+rVV10 relaxation, 4 runs (spin-polarised): from 14 s (10 atoms, 6×6×6 k-mesh, 4 steps) to 77 s (20 atoms, 72 k-points, 4 steps) on 16 vCPUs (Intel Xeon), summing to 2.9 min.", "r²SCAN+rVV10 single point with band energies (20 atoms, 216 k-points, bands at 66 k-points, spin-polarised): 59 s on 16 vCPUs (Intel Xeon).", "Together these used 2.8 vCPU-hours."]}}